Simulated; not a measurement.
{"material": "amorphous SiO₂/largely crystalline HfO₂ with an oxide layer of 75% Pb and 25% Sc", "family": "dipole layers between amorphous silica and largely crystalline hafnia", "design": {"dopant": "Sc", "codopant": "Pb", "share": 75}, "added_cations_1e14_per_cm2": {"Pb": 5.44, "Sc": 1.81}, "method": "Learned potentials made this structure. NEP89 quenched the two films, and PET-MAD relaxed them, and then, with every mass set to 25 u, melted the middle of the stack at 5000 K, held it at 3200 K for 4.5 ps, cooled it to 1400 K in 9 ps and then to 100 K, and relaxed it. r²SCAN at 500 eV (PAW, Γ point, dipole correction) then relaxed it for up to 12 steps, towards 0.12 eV/Å. Atoms tagged 0 stayed where the potentials put them, and those tagged 2 moved as one body. The undoped stacks' and crystalline oxides' values were calculated beforehand in the DFT code, with the same PAW files. A threshold shift is the vacuum step of a blank, which is the same stack with a layer of HfO₂, less this stack's.", "check_against_measurements": "This method missed its check: for six elements, differences between mean shifts were 0.32 V off, where 0.25 was allowed and predicting no change gives 0.44. That supports a large change's direction, and not its size. The other quantities are unchecked. No measured shift was compared for Pb. Measured with Sc alone, in other stacks: −0.05 V for a whole film of its oxide, with fixed charge taken out (Adachi et al., ECS Transactions 11(4), 157, 2007).", "limits": "There is no silicon channel, gate metal or fixed charge, and the layer was put at the interface by hand. The potentials have no explicit long-range electrostatics. PET-MAD's energies favour large dipoles more than r²SCAN's do, so it probably exaggerates differences between layers. The slab's free faces can set its gap. The melt's height is fixed by an assumed volume for each oxide, which the added thickness mostly repeats.", "note": "This is one small glass. Its step scatters from glass to glass by 0.6 to 1.2 V, depending on the layer, so only the mean of many is a prediction. A state's shares are as the DFT code divides it among the atoms, and another division would give other shares.", "zero_of_the_shifts": "The blank only adds HfO₂ to HfO₂, which should shift nothing, yet its vacuum step lies 0.26 ± 0.05 V from that of the stack with no layer, for an unknown cause. So the zero of these shifts is unsure by about that much, and those from the blank were mostly more negative than the measured ones.", "threshold_shift_of_all_cells_V": {"mean": -0.781, "standard_error": 0.069, "cells": 127, "mean_from_the_stack_with_no_layer": -0.507}, "r2SCAN": {"vacuum_step_hafnia_less_silica_eV": 2.123, "slab_gap_eV": 1.696, "highest_filled_state_shares": {"Si": 0.0, "O": 0.95, "Hf": 0.05, "Pb": 0.0, "Sc": 0.0}, "lowest_empty_state_shares": {"Si": 0.08, "O": 0.47, "Hf": 0.0, "Pb": 0.45, "Sc": 0.0}, "threshold_shift_V": -3.527, "largest_force_left_eV_per_angstrom": 0.071, "dopants": {"Pb": {"effective_coordination_number": 3.23, "oxygen_bond_angstrom": 2.309, "share_of_its_oxygens_on_Si": 0.26, "share_of_its_oxygens_on_Hf": 0.79}, "Sc": {"effective_coordination_number": 5.35, "oxygen_bond_angstrom": 2.088, "share_of_its_oxygens_on_Si": 0.0, "share_of_its_oxygens_on_Hf": 1.0}}, "Si_O_Si_bridges": 46, "oxygens_on_one_Si": 4, "O_O_bonds": 0}, "structure_from_the_learned_potentials": {"cell_angstrom": [10.5, 10.5, 29.0], "elements": "Si O Si O O Si Si O Si O O O O Si O Si O O O O Si O Si O O Si Si Si O O O O Si O O Si O O O Si O O O Si O Si O O O O O O O Si Si O O O O O O O Si Si Si O Si O O Si O O O Hf O O O Hf Hf O Hf O O O O O O O O O O Hf O O O Hf O O O Hf O O O O O Hf O O O Hf O Hf O Hf Hf O Hf O O O O O Hf Hf O Hf Hf O O O Hf O Hf Hf O O Hf O O O Hf O Hf Hf Pb O O Pb O O Sc Pb Pb O O O Pb Pb O O Sc", "tags": "00001100011011111111101000011110101011010100110101001100111000000000110012211121221212212221111111212211222122122122121112221111221221122122211111111111111111111", "positions_angstrom": [[4.75, 7.036, 8.46], [2.42, 5.132, 5.714], [0.911, 1.338, 5.978], [9.968, 1.146, 5.21], [8.163, 0.872, 11.874], [7.328, 5.626, 9.123], [4.015, 5.354, 6.091], [6.361, 6.863, 8.67], [9.177, 10.267, 5.642], [10.335, 8.19, 9.757], [5.608, 0.34, 12.122], [8.077, 5.046, 7.812], [1.948, 3.984, 12.286], [4.119, 10.312, 12.584], [6.374, 4.609, 9.99], [10.5, 8.299, 11.408], [3.04, 4.858, 10.083], [9.287, 7.4, 12.118], [4.37, 0.231, 8.96], [2.203, 8.926, 8.995], [1.712, 4.761, 9.183], [4.184, 5.686, 7.7], [3.656, 9.312, 9.634], [8.884, 2.545, 7.924], [4.571, 6.675, 5.303], [6.017, 2.934, 6.066], [1.333, 4.062, 6.307], [6.67, 1.348, 11.46], [1.414, 7.719, 11.808], [7.293, 5.443, 12.321], [3.356, 9.954, 11.126], [9.097, 10.41, 7.282], [0.446, 3.712, 11.67], [2.568, 8.235, 5.322], [3.792, 2.508, 10.985], [8.727, 3.839, 6.951], [10.311, 9.895, 11.818], [6.669, 1.294, 9.808], [7.56, 3.459, 5.862], [8.752, 5.919, 11.726], [10.188, 4.301, 6.314], [6.55, 2.874, 11.974], [1.618, 2.688, 5.472], [0.97, 7.788, 8.675], [1.306, 6.24, 8.767], [9.676, 0.803, 11.347], [4.386, 8.223, 7.399], [0.025, 2.13, 11.852], [6.209, 0.022, 7.318], [9.752, 0.82, 9.721], [0.701, 8.116, 7.14], [10.209, 9.089, 5.122], [0.599, 3.938, 10.051], [3.383, 3.986, 11.432], [6.171, 10.5, 5.688], [0.667, 1.459, 7.578], [8.553, 5.986, 10.115], [4.684, 4.722, 12.105], [4.352, 7.84, 9.829], [5.818, 1.536, 5.227], [7.659, 10.104, 5.112], [1.819, 3.884, 7.829], [4.148, 8.184, 5.776], [5.887, 1.155, 8.428], [1.2, 8.951, 5.836], [4.926, 4.071, 5.674], [9.696, 1.158, 8.168], [5.078, 9.391, 5.187], [9.84, 4.769, 12.189], [6.224, 4.416, 11.615], [1.77, 10.483, 5.848], [5.759, 2.565, 7.637], [6.659, 8.0, 16.691], [4.365, 2.524, 23.463], [0.364, 9.528, 21.875], [6.852, 4.329, 20.317], [3.711, 8.478, 16.362], [2.897, 0.58, 18.574], [7.03, 7.774, 22.36], [9.596, 0.732, 19.91], [4.367, 6.023, 23.462], [3.221, 0.775, 23.885], [1.555, 7.818, 20.169], [5.664, 7.773, 23.833], [1.22, 0.87, 15.693], [0.366, 6.026, 21.875], [5.615, 9.527, 21.877], [9.257, 9.486, 17.979], [0.412, 4.274, 23.83], [8.14, 2.524, 22.072], [8.143, 6.025, 22.07], [2.745, 4.571, 18.512], [6.842, 5.788, 18.14], [4.037, 6.316, 18.476], [4.363, 4.134, 19.637], [5.618, 5.852, 19.761], [7.07, 2.697, 18.174], [1.648, 0.683, 20.215], [8.471, 4.275, 23.883], [0.074, 6.076, 19.714], [5.612, 2.526, 21.876], [3.223, 7.776, 23.884], [6.819, 9.533, 18.695], [9.326, 6.246, 17.782], [0.361, 2.524, 21.872], [9.616, 2.524, 23.46], [3.22, 4.275, 23.888], [9.471, 7.776, 19.899], [5.662, 4.274, 23.832], [9.619, 9.524, 23.463], [4.049, 9.419, 18.827], [9.616, 6.024, 23.46], [0.414, 0.776, 23.832], [8.448, 4.227, 17.552], [1.78, 4.275, 22.359], [2.893, 9.526, 22.073], [2.816, 10.086, 15.168], [5.615, 6.024, 21.875], [9.985, 4.086, 16.171], [1.442, 6.186, 18.182], [9.604, 4.241, 19.474], [8.473, 0.777, 23.887], [4.367, 9.525, 23.462], [7.03, 0.775, 22.362], [6.808, 7.443, 20.167], [0.176, 9.461, 19.689], [7.874, 7.774, 18.478], [4.491, 1.681, 18.744], [2.89, 2.526, 22.074], [2.894, 6.024, 22.073], [5.809, 2.627, 19.824], [5.663, 0.776, 23.834], [1.779, 0.774, 22.358], [5.412, 9.547, 17.234], [1.348, 8.736, 14.785], [8.142, 9.525, 22.079], [1.781, 7.775, 22.359], [1.545, 4.388, 20.17], [8.472, 7.772, 23.886], [0.414, 7.776, 23.831], [7.029, 4.275, 22.359], [3.306, 0.818, 13.529], [8.0, 0.7, 18.504], [0.152, 2.477, 19.702], [0.488, 5.997, 16.11], [6.761, 0.53, 16.643], [3.864, 0.512, 16.607], [5.726, 6.053, 16.127], [1.461, 9.565, 18.064], [1.743, 2.472, 18.37], [0.86, 2.682, 16.539], [2.316, 1.362, 9.927], [10.028, 9.855, 15.714], [6.993, 1.05, 20.231], [9.611, 2.181, 17.811], [4.065, 8.985, 13.524], [5.696, 2.419, 16.252], [2.581, 7.225, 13.589], [7.234, 4.308, 15.968], [2.289, 4.199, 16.569], [2.786, 7.952, 18.27]]}, "structure_after_r2SCAN": {"cell_angstrom": [10.5, 10.5, 29.0], "elements": "Si O Si O O Si Si O Si O O O O Si O Si O O O O Si O Si O O Si Si Si O O O O Si O O Si O O O Si O O O Si O Si O O O O O O O Si Si O O O O O O O Si Si Si O Si O O Si O O O Hf O O O Hf Hf O Hf O O O O O O O O O O Hf O O O Hf O O O Hf O O O O O Hf O O O Hf O Hf O Hf Hf O Hf O O O O O Hf Hf O Hf Hf O O O Hf O Hf Hf O O Hf O O O Hf O Hf Hf Pb O O Pb O O Sc Pb Pb O O O Pb Pb O O Sc", "tags": "00001100011011111111101000011110101011010100110101001100111000000000110012211121221212212221111111212211222122122122121112221111221221122122211111111111111111111", "positions_angstrom": [[4.75, 7.036, 8.46], [2.42, 5.132, 5.714], [0.911, 1.338, 5.978], [9.968, 1.146, 5.21], [8.185, 0.839, 11.853], [7.343, 5.638, 9.129], [4.015, 5.354, 6.091], [6.361, 6.863, 8.67], [9.177, 10.267, 5.642], [10.344, 8.203, 9.746], [5.611, 0.406, 12.034], [8.077, 5.046, 7.812], [1.985, 3.932, 12.238], [4.134, 10.36, 12.482], [6.39, 4.622, 9.981], [10.574, 8.282, 11.407], [3.036, 4.911, 10.075], [9.33, 7.415, 12.106], [4.386, 0.246, 8.915], [2.211, 8.932, 8.927], [1.71, 4.77, 9.182], [4.184, 5.686, 7.7], [3.665, 9.322, 9.558], [8.884, 2.545, 7.924], [4.571, 6.675, 5.303], [6.017, 2.934, 6.066], [1.333, 4.062, 6.307], [6.719, 1.374, 11.423], [1.482, 7.664, 11.724], [7.318, 5.48, 12.293], [3.374, 9.953, 11.037], [9.097, 10.41, 7.282], [0.463, 3.714, 11.66], [2.568, 8.235, 5.322], [3.872, 2.57, 10.852], [8.727, 3.839, 6.951], [10.385, 9.897, 11.78], [6.72, 1.304, 9.769], [7.56, 3.459, 5.862], [8.783, 5.942, 11.719], [10.188, 4.301, 6.314], [6.637, 2.9, 11.931], [1.618, 2.688, 5.472], [0.97, 7.788, 8.675], [1.295, 6.235, 8.717], [9.7, 0.786, 11.345], [4.386, 8.223, 7.399], [0.029, 2.134, 11.833], [6.209, 0.022, 7.318], [9.748, 0.825, 9.715], [0.701, 8.116, 7.14], [10.209, 9.089, 5.122], [0.604, 3.939, 10.038], [3.421, 4.006, 11.395], [6.171, 10.5, 5.688], [0.667, 1.459, 7.578], [8.575, 6.007, 10.101], [4.718, 4.72, 12.086], [4.34, 7.846, 9.804], [5.818, 1.536, 5.227], [7.659, 10.104, 5.112], [1.819, 3.884, 7.829], [4.148, 8.184, 5.776], [5.887, 1.155, 8.428], [1.2, 8.951, 5.836], [4.926, 4.071, 5.674], [9.696, 1.158, 8.168], [5.078, 9.391, 5.187], [9.862, 4.778, 12.153], [6.261, 4.436, 11.611], [1.77, 10.483, 5.848], [5.759, 2.565, 7.637], [6.697, 8.105, 16.284], [4.479, 2.655, 23.073], [0.479, 9.658, 21.484], [6.955, 4.459, 19.914], [3.67, 8.558, 16.004], [3.038, 0.7, 18.258], [7.145, 7.904, 21.97], [9.709, 0.843, 19.492], [4.482, 6.153, 23.072], [3.336, 0.905, 23.495], [1.661, 7.955, 19.77], [5.778, 7.903, 23.442], [1.103, 0.956, 15.326], [0.481, 6.157, 21.484], [5.73, 9.657, 21.486], [9.374, 9.618, 17.514], [0.526, 4.404, 23.439], [8.255, 2.654, 21.681], [8.258, 6.155, 21.679], [2.828, 4.681, 18.102], [6.923, 5.919, 17.747], [4.124, 6.438, 18.098], [4.494, 4.218, 19.131], [5.71, 5.972, 19.387], [7.188, 2.801, 17.785], [1.755, 0.825, 19.843], [8.586, 4.405, 23.492], [0.17, 6.192, 19.351], [5.727, 2.656, 21.486], [3.337, 7.906, 23.494], [6.936, 9.659, 18.26], [9.393, 6.352, 17.364], [0.476, 2.654, 21.482], [9.731, 2.654, 23.069], [3.335, 4.405, 23.497], [9.582, 7.915, 19.454], [5.777, 4.404, 23.442], [9.734, 9.654, 23.073], [4.173, 9.517, 18.446], [9.73, 6.154, 23.07], [0.529, 0.906, 23.441], [8.524, 4.344, 17.155], [1.894, 4.405, 21.968], [3.007, 9.656, 21.682], [2.697, 10.191, 14.96], [5.73, 6.154, 21.485], [10.02, 4.192, 15.736], [1.514, 6.3, 17.802], [9.717, 4.369, 19.075], [8.588, 0.907, 23.497], [4.481, 9.655, 23.071], [7.144, 0.905, 21.971], [6.912, 7.565, 19.753], [0.296, 9.592, 19.304], [7.958, 7.88, 18.078], [4.684, 1.742, 18.324], [3.004, 2.656, 21.684], [3.008, 6.154, 21.682], [5.935, 2.751, 19.453], [5.777, 0.906, 23.444], [1.894, 0.904, 21.967], [5.498, 9.665, 16.845], [1.297, 8.798, 14.493], [8.256, 9.655, 21.688], [1.896, 7.905, 21.968], [1.658, 4.505, 19.772], [8.587, 7.902, 23.496], [0.528, 7.906, 23.44], [7.143, 4.405, 21.968], [3.168, 0.876, 13.241], [8.101, 0.837, 18.121], [0.273, 2.6, 19.331], [0.537, 6.108, 15.746], [6.795, 0.66, 16.224], [3.873, 0.623, 16.252], [5.746, 6.141, 15.796], [1.601, 9.736, 17.685], [1.863, 2.579, 17.985], [0.884, 2.785, 16.183], [2.286, 1.342, 10.118], [9.894, 9.941, 15.304], [7.121, 1.167, 19.832], [9.715, 2.325, 17.437], [4.165, 9.075, 13.422], [5.682, 2.556, 15.986], [2.736, 7.272, 13.639], [7.26, 4.416, 15.606], [2.312, 4.321, 16.17], [2.864, 8.057, 17.939]]}, "run_times": ["melt and quench of 2 cells with the learned potential PET-MAD, 64 runs (161 atoms): 2,574 to 8,389 s each on 4 vCPUs (AMD EPYC, Intel Xeon).", "r²SCAN relaxation, 128 runs (161 atoms): 114 to 1,259 s each on 16 vCPUs (AMD EPYC, Intel Xeon).", "HSE06 single point, 4 runs (161 atoms): 429 to 962 s each on 16 vCPUs (AMD EPYC, Intel Xeon)."]}